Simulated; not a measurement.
{"formula": "C10H9F3N2O", "space_group": "P2_1", "property": "orbital make-up of the electronic states", "method": {"name": "r²SCAN+rVV10, with Löwdin's projections of the states", "program": "our DFT code", "known_error": "In our tests on 61 crystals, our DFT code and VASP agreed within 0.05 eV on a centre and 1 point on a share nine times in ten, but another choice of orbitals often changes a share by 10 to 60% of itself, and typically moves a centre by 0.1 eV, or by 0.3 for an early metal's d and 0.7 for a metal's p."}, "notes": ["Our DFT code projects the states on free atoms' orbitals, made orthogonal by Löwdin's method, and our own script averages over energy, so counts and shares are approximate.", "A shell's centre is the mean energy of the middle 80% of its filled states, over all its element's atoms, and its marks are the means around their 10% and 90% points. Its count includes its share of the bonds, so a formally empty shell has one too.", "Energies are from the valence-band top, and states are counted down to −12 eV. A shell may have gaps between its marks, so its centre is a mean and needn't be a level. Weight in a distant band can pull a mark far out, and the centre too.", "The shares of the highest filled and the lowest empty state are means over any states that are degenerate with them. Those within 0.3 eV can differ, since a flatter band nearby can outweigh that state.", "The rest of the states lies in shells that aren't named, such as most elements' outer s, or in no orbital, as between the atoms.", "The remaining notes are on the crystal's structure and ground state.", "In a crystal of molecules, the gap in r²SCAN+rVV10 was typically 35 to 45% narrower than by G₀W₀ in our tests."], "caution": "Some of these results are doubtful; see the notes after them.", "values": {"filled_shells": {"C 2p": {"electrons_per_atom": 2.6, "centre_eV": -5.29, "lower_mark_eV": -10.1, "upper_mark_eV": -1.3}, "H 1s": {"electrons_per_atom": 0.6, "centre_eV": -6.15, "lower_mark_eV": -10.1, "upper_mark_eV": -3.1}, "O 2p": {"electrons_per_atom": 4.8, "centre_eV": -4.6, "lower_mark_eV": -9.2, "upper_mark_eV": -1.9}, "N 2p": {"electrons_per_atom": 3.5, "centre_eV": -4.87, "lower_mark_eV": -9.9, "upper_mark_eV": -0.5}, "F 2p": {"electrons_per_atom": 5.1, "centre_eV": -6.65, "lower_mark_eV": -10.2, "upper_mark_eV": -4.8}}, "shares_within_0.3_eV_of_the_valence_band_top_percent": {"N 2p": 47, "C 2p": 46, "O 2p": 2, "H 1s": 1, "the rest": 3}, "shares_within_0.3_eV_of_the_conduction_band_bottom_percent": {"C 2p": 63, "N 2p": 29, "H 1s": 3, "O 2p": 1, "the rest": 5}, "shares_of_the_highest_filled_state_percent": {"N 2p": 48, "C 2p": 44, "O 2p": 3, "H 1s": 1, "the rest": 3}, "shares_of_the_lowest_empty_state_percent": {"C 2p": 67, "N 2p": 25, "H 1s": 2, "the rest": 6}}, "structure": {"cell": {"a": 9.002, "b": 5.303, "c": 10.361, "beta": 110.46}, "sites": [["C", "2a", 0.1515, 0, 0.0376], ["C", "2a", 0.1627, 0.9438, 0.9104], ["C", "2a", 0.1985, 0.6981, 0.4013], ["C", "2a", 0.2063, 0.7826, 0.6481], ["C", "2a", 0.2361, 0.2015, 0.1144], ["C", "2a", 0.2596, 0.088, 0.8584], ["C", "2a", 0.2749, 0.0184, 0.7284], ["C", "2a", 0.2978, 0.7739, 0.5487], ["C", "2a", 0.3308, 0.3489, 0.0627], ["C", "2a", 0.3436, 0.2924, 0.9364], ["H", "2a", 0.077, 0.8848, 0.0763], ["H", "2a", 0.0791, 0.8052, 0.5936], ["H", "2a", 0.0964, 0.7856, 0.8517], ["H", "2a", 0.2299, 0.2428, 0.2148], ["H", "2a", 0.2241, 0.6124, 0.7107], ["H", "2a", 0.3959, 0.5069, 0.1222], ["H", "2a", 0.4071, 0.4604, 0.6358], ["H", "2a", 0.4217, 0.4032, 0.8991], ["H", "2a", 0.4372, 0.0698, 0.515], ["O", "2a", 0.4325, 0.6173, 0.5952], ["N", "2a", 0.3433, 0.0339, 0.5458], ["N", "2a", 0.3509, 0.1508, 0.6668], ["F", "2a", 0.0694, 0.844, 0.3471], ["F", "2a", 0.1482, 0.4582, 0.3956], ["F", "2a", 0.2852, 0.7155, 0.3191]], "relaxed_in": "r²SCAN+rVV10", "starting_structure": "a measured one from the Crystallography Open Database"}, "ground_state": {"method": "r²SCAN+rVV10", "program": "our DFT code", "energy_above_hull_meV_per_atom": 319, "magnetic_order": "none"}, "notes_on_the_results": {"notes": ["What a shell has below the lowest energy that is counted, as in the 2s bands of N, O and F, is left out, so its count can be short. That limit may run through a band here, so the marks and centres of C 2p, H 1s and F 2p may depend on it.", "The remaining notes are on the crystal's structure and ground state.", "Its volume ends 5% smaller than in the measured structure from which it began. The calculation leaves out thermal and zero-point expansion."]}, "run_times": {"this_property": ["Our DFT code, r²SCAN+rVV10 single point with density of states (50 atoms, 45 k-points, 462-point k-mesh for the density of states): 2.0 min on 16 vCPUs (AMD EPYC)."]}}